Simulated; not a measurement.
{"formula": "Sr2CoO4", "space_group": "P1", "property": "electric field gradients and quadrupole couplings", "method": {"name": "r²SCAN+U (U = 2.3 eV on Co)", "program": "dft", "known_error": "In our tests on 74 crystals, none a known magnet or with a U, 83 quadrupole couplings lay typically 10% from the measured ones, but small ones can be far off, and in four salts with nearly degenerate d orbitals Fe's Mössbauer splittings were mostly 1.6 to 3 times too large."}, "notes": ["The gradients are for atoms at rest. Vzz is the tensor's principal value of largest size. A coupling is the size of eQVzz/h, for the isotope's tabulated quadrupole moment Q (Stone, IAEA, INDC(NDS)-0833, 2021). A site's number counts its element's sites in the structure's order.", "The gradients are those of the magnetic state, whose order, uneven filling of the orbitals or slight distortion can give a site a gradient or an asymmetry that the structure's symmetry forbids. Where it makes a site's atoms differ, the largest is given. An NQR line leaves out the hyperfine field of that order, which would split it.", "The remaining notes are on the crystal's structure and ground state.", "In our tests on oxides, the gap in r²SCAN with a U missed measured ones by 0.5 eV on average, and was about as often too wide as too narrow.", "r²SCAN+U can choose the wrong magnetic order, or give one to a crystal that really has none."], "caution": "Some of these results are doubtful; see the notes after them.", "values": {"sites": {"Sr1": {"Vzz_1e21_V_per_m2": 1.85, "asymmetry": 0.93, "isotope": "87Sr", "quadrupole_coupling_size_MHz": 13.7, "highest_NQR_line_MHz": 2.11}, "Sr2": {"Vzz_1e21_V_per_m2": -1.42, "asymmetry": 0.25, "isotope": "87Sr", "quadrupole_coupling_size_MHz": 10.4, "highest_NQR_line_MHz": 1.73}, "Sr3": {"Vzz_1e21_V_per_m2": -1.95, "asymmetry": 0.33, "isotope": "87Sr", "quadrupole_coupling_size_MHz": 14.4, "highest_NQR_line_MHz": 2.37}, "Sr4": {"Vzz_1e21_V_per_m2": -2.21, "asymmetry": 0.32, "isotope": "87Sr", "quadrupole_coupling_size_MHz": 16.3, "highest_NQR_line_MHz": 2.7}, "Sr5": {"Vzz_1e21_V_per_m2": -2.25, "asymmetry": 0.9, "isotope": "87Sr", "quadrupole_coupling_size_MHz": 16.6, "highest_NQR_line_MHz": 2.58}, "Sr6": {"Vzz_1e21_V_per_m2": -1.65, "asymmetry": 0.22, "isotope": "87Sr", "quadrupole_coupling_size_MHz": 12.1, "highest_NQR_line_MHz": 2.02}, "Sr7": {"Vzz_1e21_V_per_m2": 1.73, "asymmetry": 0.71, "isotope": "87Sr", "quadrupole_coupling_size_MHz": 12.8, "highest_NQR_line_MHz": 2.04}, "Sr8": {"Vzz_1e21_V_per_m2": -2.57, "asymmetry": 0.8, "isotope": "87Sr", "quadrupole_coupling_size_MHz": 19.0, "highest_NQR_line_MHz": 2.99}, "Co1": {"Vzz_1e21_V_per_m2": 8.25, "asymmetry": 0.29, "Vzz_axis": "towards a neighbouring O", "isotope": "59Co", "quadrupole_coupling_size_MHz": 83.7, "highest_NQR_line_MHz": 17.8}, "Co2": {"Vzz_1e21_V_per_m2": 11.7, "asymmetry": 0.31, "Vzz_axis": "towards a neighbouring O", "isotope": "59Co", "quadrupole_coupling_size_MHz": 118, "highest_NQR_line_MHz": 25.1}, "Co3": {"Vzz_1e21_V_per_m2": 12.1, "asymmetry": 0.29, "Vzz_axis": "along b (towards a neighbouring O)", "isotope": "59Co", "quadrupole_coupling_size_MHz": 123, "highest_NQR_line_MHz": 26.1}, "Co4": {"Vzz_1e21_V_per_m2": 12.2, "asymmetry": 0.11, "Vzz_axis": "along b (towards a neighbouring O)", "isotope": "59Co", "quadrupole_coupling_size_MHz": 124, "highest_NQR_line_MHz": 26.6}, "O1": {"Vzz_1e21_V_per_m2": 11.2, "asymmetry": 0.04, "isotope": "17O", "quadrupole_coupling_size_MHz": 6.96, "highest_NQR_line_MHz": 2.09}, "O2": {"Vzz_1e21_V_per_m2": 9.98, "asymmetry": 0.25, "isotope": "17O", "quadrupole_coupling_size_MHz": 6.18, "highest_NQR_line_MHz": 1.83}, "O3": {"Vzz_1e21_V_per_m2": 13.3, "asymmetry": 0.07, "isotope": "17O", "quadrupole_coupling_size_MHz": 8.24, "highest_NQR_line_MHz": 2.47}, "O4": {"Vzz_1e21_V_per_m2": 9.77, "asymmetry": 0.33, "isotope": "17O", "quadrupole_coupling_size_MHz": 6.05, "highest_NQR_line_MHz": 1.78}, "O5": {"Vzz_1e21_V_per_m2": 10.1, "asymmetry": 0.26, "isotope": "17O", "quadrupole_coupling_size_MHz": 6.23, "highest_NQR_line_MHz": 1.85}, "O6": {"Vzz_1e21_V_per_m2": 10.2, "asymmetry": 0.33, "isotope": "17O", "quadrupole_coupling_size_MHz": 6.33, "highest_NQR_line_MHz": 1.86}, "O7": {"Vzz_1e21_V_per_m2": 11.3, "asymmetry": 0.03, "isotope": "17O", "quadrupole_coupling_size_MHz": 7.0, "highest_NQR_line_MHz": 2.1}, "O8": {"Vzz_1e21_V_per_m2": 15.4, "asymmetry": 0.2, "isotope": "17O", "quadrupole_coupling_size_MHz": 9.54, "highest_NQR_line_MHz": 2.84}, "O9": {"Vzz_1e21_V_per_m2": 4.17, "asymmetry": 0.28, "isotope": "17O", "quadrupole_coupling_size_MHz": 2.58, "highest_NQR_line_MHz": 0.763}, "O10": {"Vzz_1e21_V_per_m2": 9.45, "asymmetry": 0.02, "isotope": "17O", "quadrupole_coupling_size_MHz": 5.85, "highest_NQR_line_MHz": 1.75}, "O11": {"Vzz_1e21_V_per_m2": 9.71, "asymmetry": 0.03, "isotope": "17O", "quadrupole_coupling_size_MHz": 6.01, "highest_NQR_line_MHz": 1.8}, "O12": {"Vzz_1e21_V_per_m2": 11.4, "asymmetry": 0.04, "isotope": "17O", "quadrupole_coupling_size_MHz": 7.06, "highest_NQR_line_MHz": 2.12}, "O13": {"Vzz_1e21_V_per_m2": 9.65, "asymmetry": 0.03, "isotope": "17O", "quadrupole_coupling_size_MHz": 5.97, "highest_NQR_line_MHz": 1.79}, "O14": {"Vzz_1e21_V_per_m2": 11.5, "asymmetry": 0.03, "isotope": "17O", "quadrupole_coupling_size_MHz": 7.09, "highest_NQR_line_MHz": 2.13}, "O15": {"Vzz_1e21_V_per_m2": 4.17, "asymmetry": 0.28, "isotope": "17O", "quadrupole_coupling_size_MHz": 2.58, "highest_NQR_line_MHz": 0.762}, "O16": {"Vzz_1e21_V_per_m2": 9.48, "asymmetry": 0.02, "isotope": "17O", "quadrupole_coupling_size_MHz": 5.87, "highest_NQR_line_MHz": 1.76}}}, "structure": {"cell": {"a": 6.787, "b": 7.629, "c": 8.618, "alpha": 116.26, "beta": 97.53, "gamma": 106.34}, "sites": [["Sr", "1a", 0, 0, 0], ["Sr", "1a", -0.0017, 0.2558, 0.5048], ["Sr", "1a", -0.0012, 0.7472, 0.5034], ["Sr", "1a", 0.5711, 0.9616, 0.6463], ["Sr", "1a", 0.5715, 0.214, 0.1421], ["Sr", "1a", 0.5699, 0.4699, 0.6473], ["Sr", "1a", 0.5711, 0.7139, 0.1434], ["Sr", "1a", 0.9984, 0.4983, 0.9988], ["Co", "1a", 0.2847, 0.9825, 0.3227], ["Co", "1a", 0.285, 0.2317, 0.8213], ["Co", "1a", 0.2848, 0.4829, 0.3243], ["Co", "1a", 0.285, 0.7337, 0.8254], ["O", "1a", 0.286, 0.9666, 0.8237], ["O", "1a", 0.2844, 0.7148, 0.3202], ["O", "1a", 0.2849, 0.8565, 0.0715], ["O", "1a", 0.285, 0.1159, 0.5893], ["O", "1a", 0.2852, 0.2475, 0.3208], ["O", "1a", 0.2848, 0.347, 0.052], ["O", "1a", 0.284, 0.4989, 0.8235], ["O", "1a", 0.2849, 0.6109, 0.5804], ["O", "1a", 0.5896, 0.1005, 0.4064], ["O", "1a", 0.6028, 0.3528, 0.902], ["O", "1a", 0.6021, 0.6003, 0.3997], ["O", "1a", 0.6036, 0.8523, 0.9057], ["O", "1a", 0.9675, 0.3614, 0.242], ["O", "1a", 0.9665, 0.6146, 0.7454], ["O", "1a", 0.98, 0.8733, 0.2546], ["O", "1a", 0.9671, 0.112, 0.7421]], "relaxed_in": "r²SCAN+U (U = 2.3 eV on Co)", "starting_structure": "a calculated one from the Materials Project"}, "ground_state": {"method": "r²SCAN+U", "program": "dft", "energy_above_hull_meV_per_atom": 3, "magnetic_order": "ferromagnetic", "kind_of_order_is_decided_in_this_method": false}, "notes_on_the_results": {"notes": ["By Löwdin's projections, Co2's d orbitals hold 6.93 electrons, and dxy + dx²−y² − (dxz + dyz)/2 − dz² is +0.67, with z along the axis of Vzz; Co3's d orbitals hold 6.93 electrons, and dxy + dx²−y² − (dxz + dyz)/2 − dz² is +0.68, with z along the axis of Vzz; Co4's d orbitals hold 6.94 electrons, and dxy + dx²−y² − (dxz + dyz)/2 − dz² is +0.61, with z along the axis of Vzz. These counts move charge from anions to cations, so they compare only between sites with like neighbours, and to about 0.03 electron. A positive imbalance makes Vzz more positive, but uneven p orbitals, which aren't counted, often outweigh it.", "Where the asymmetry is near 1, Vzz's sign and axis say little.", "The remaining notes are on the crystal's structure and ground state.", "The magnetic order is undecided, since the lowest states are too close to rank with confidence.", "The gap depends on the order: in r²SCAN+U and on the same k-points, another state, with opposed spins and no net moment, has a gap that is 0.13 eV wider.", "The electrons with a U may settle in several states, and this is the lowest that a search found in this cell."]}, "run_times": {"this_property": ["r²SCAN+U single point with electric field gradients (28 atoms, 180 k-points, spin-polarised): 5.0 min on 16 vCPUs (Intel Xeon).", "r²SCAN+U single point (28 atoms, 180 k-points, spin-polarised): 2.2 min on 16 vCPUs (AMD EPYC).", "Together these used 1.9 vCPU-hours."]}}